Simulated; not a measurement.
{"formula": "Mg3AlSb3", "space_group": "Pnma", "property": "refractive index and optical absorption", "method": {"name": "r²SCAN with spin–orbit coupling, by independent particles, with the shift that would give HSE06's gap without the coupling, and without excitons, local fields or phonons", "program": "dft", "known_error": "In our tests it missed 15 measured gaps of compounds of Tl, Pb or Bi by 0.4 eV on average, mostly too low, and eight refractive indices were 4% too high."}, "notes": ["Each transition is smeared by 0.1 eV, which limits how well an onset is placed."], "caution": "The crystal's structure or ground state is in some doubt; see the notes after the results.", "values": {"refractive_index_at_long_wavelengths": 4.04, "electronic_permittivity": 16.3, "refractive_index_at_589_nm": 4.97, "refractive_index_at_589_nm_by_polarisation": {"along a": 5.07, "along b": 4.77, "along c": 5.09}, "birefringence_at_long_wavelengths": 0.24, "birefringence_at_589_nm": 0.323, "abbe_number": null, "onset_of_direct_absorption_at_1_per_μm_eV": 1.17, "onset_above_band_gap_eV": 0.98, "onset_of_direct_absorption_at_10_per_μm_eV": 1.56, "direct_absorption_at_589_nm_per_μm": 28, "efficiency_of_an_ideal_solar_cell_0.5_μm_thick_by_direct_absorption_percent": 0.7}, "structure": {"cell": {"a": 11.888, "b": 4.241, "c": 13.868}, "sites": [["Mg", "4c", 0.0563, 0.25, 0.1028], ["Mg", "4c", 0.2605, 0.25, 0.2839], ["Mg", "4c", 0.3363, 0.25, 0.0033], ["Al", "4c", 0.0621, 0.25, 0.7044], ["Sb", "4c", 0.0446, 0.25, 0.3692], ["Sb", "4c", 0.116, 0.25, 0.8931], ["Sb", "4c", 0.2686, 0.25, 0.6259]], "relaxed_in": "r²SCAN", "starting_structure": "a guess, made by putting other elements into another crystal's structure, and relaxing or resizing it with learned potentials"}, "ground_state": {"method": "r²SCAN", "program": "dft", "energy_above_hull_meV_per_atom": 104, "magnetic_order": "none"}, "notes_on_the_results": {"notes": ["Every transition is moved up by 0.03 eV, which without the coupling would make the least direct gap 0.33 eV, as in HSE06. The coupling narrows r²SCAN's least direct gap by 0.03 eV, to 0.27 eV, which the shift makes 0.30 eV. It narrows r²SCAN's band gap by 0.04 eV, and the same change turns the 0.22 eV in HSE06 into 0.19 eV.", "Direct absorption that is under 1 per μm, but can still matter in a thick piece, begins at the least direct gap of 0.30 eV.", "Some polarisation reaches 1 per μm at 1.12 eV, and at 1.22 eV all of them do, a spread of 0.10 eV. By axis, it is first reached at 1.21 eV along a, 1.22 eV along b and 1.12 eV along c.", "Up to 7 eV, the mean ε₂, smoothed by 0.1 eV, has a peak of 26 at 3.1 eV.", "Light of 589 nm lies above the direct gap, so the index there is the real part of a complex one, which we haven't tested and which can change fast with the wavelength. The mean index doesn't rise from 656 nm to 486, where it is 4.87 and 4.63, so it has no Abbe number.", "Sunlight (AM1.5G) offers 69.0 mA/cm² above the band gap of 0.19 eV, of which a film 500 nm thick on a mirror, with no reflection at its front, absorbs 48.7 by direct transitions. With only the radiative loss of a perfect absorber with that gap, a film's efficiency would be 0.7%.", "Without the coupling, by the same functional and shift, absorption would reach 1 per μm at 1.17 eV, which is 0.95 eV above its band gap of 0.22 eV; the spread between polarisations would be 0.10 eV; at 589 nm the absorption would be 28 per μm and the index 4.98; a film's efficiency would be 1.2%.", "The onsets share the error of HSE06's gap. In our tests on 27 semiconductors to which it gave under 1 eV, HSE06 missed the measured gap by 0.2 eV on average.", "The remaining notes are on the crystal's structure and ground state.", "The ground state's band edges weren't searched for again with spin–orbit coupling, so its gap with that may be too wide.", "In r²SCAN, a gap as narrow as this crystal's is often half the real one, or less."]}, "run_times": {"this_property": ["r²SCAN single point (28 atoms, 12 k-points): 37 s on 4 vCPUs (Intel Xeon).", "HSE06 single point with band energies, 3 runs (28 atoms, 12 k-points): from 47 s to 59 s (both of those: bands at 4 k-points) on 32 vCPUs, summing to 2.7 min.", "r²SCAN+SOC single point with band energies (28 atoms, 24 k-points, with a search for the band edges over many further k-points): 68 s on 16 vCPUs (Intel Xeon).", "r²SCAN+SOC ground state and band symmetries (28 atoms, 48 k-points): 5.7 min on 16 vCPUs (AMD EPYC).", "r²SCAN+SOC single point with independent-particle optics (28 atoms, 48 k-points, 384-point k-mesh for the optics, 566 bands): 10 min on 16 vCPUs (AMD EPYC).", "r²SCAN single point with independent-particle optics, 2 runs (28 atoms, 283 bands): 43 s (60 k-points, 30-point k-mesh for the optics, k·p interpolation between the k-points) and 66 s (48 k-points, 384-point k-mesh for the optics) on 16 vCPUs (AMD EPYC).", "Together these used 6.6 vCPU-hours."]}}